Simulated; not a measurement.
{"formula": "Ba3V2O8", "space_group": "R-3m", "property": "the optical frequencies, with the atoms that move in each", "method": {"name": "lattice dynamics at Γ, starting from the crystal as relaxed in revTPSS", "program": "VASP 6.6.1", "run_in": "revTPSS", "as_run": ["VASP calculated the vibrations at Γ from displacements in revTPSS, for the relaxed crystal."], "in_general": "The harmonic frequencies at the zone centre of the primitive cell are calculated in the ground state's own method and magnetic order, for a metal or an insulator. They leave out the longitudinal shift, anharmonicity and the rest of the zone, so they can't show that a crystal is stable. Against 15 or more crystals' measurements, r²SCAN's and HSE06's highest frequency was typically 2 or 3% off, more if soft. Our DFT code gives the force constants, or VASP the forces on displaced atoms, from which our own scripts take them. The scripts impose the crystal's symmetry and the acoustic sum rule, and find the modes."}, "notes": ["VASP calculated the vibrations at Γ from displacements in revTPSS, for the relaxed crystal."], "structure": {"cell": {"a": 5.778, "c": 21.359}, "sites": [["Ba", "3a", 0, 0, 0], ["Ba", "6c", 0, 0, 0.2051], ["V", "6c", 0, 0, 0.4073], ["O", "6c", 0, 0, 0.3273], ["O", "18h", 0.1622, 0.8378, 0.5654]], "relaxed_in": "revTPSS", "starting_structure": "a measured one from the Crystallography Open Database"}, "values": {"lowest_optical_vibration_at_Γ_in_cm⁻¹": 30, "highest_vibration_at_Γ_without_the_longitudinal_shift_in_cm⁻¹": 849}, "notes_on_the_results": {"notes": ["Optical vibrations at Γ in cm⁻¹, each with the element that has the largest share of its kinetic energy: 30 (×2, 64% Ba), 100 (100% O), 101 (×2, 97% Ba), 103 (×2, 53% Ba), 106 (92% Ba), 120 (100% O), 125 (×2, 59% O), 134 (99% Ba), 163 (×2, 76% O), 163 (36% Ba), 166 (×2, 97% O), 179 (50% V), 318 (×2, 100% O), 335 (×2, 89% O), 347 (×2, 82% O), 364 (79% O), 368 (×2, 78% O), 406 (91% O), 777 (×2, 64% O), 781 (×2, 64% O), 804 (74% O), 826 (65% O), 840 (100% O), 849 (94% O). In a polar crystal these are the transverse frequencies.", "Each element's frequency in cm⁻¹, if one of its atoms moved in every primitive cell, all in step, with the other atoms held, as a root mean square over sites and directions: Ba 99, V 506 and O 460. The root mean square of all the frequencies at Γ, with the three acoustic ones as zero, is 415 cm⁻¹."]}, "run_times": {"this_calculation": ["VASP, revTPSS forces in one displaced cell for Γ phonons, 11 runs (13 atoms, 4×4×4 k-mesh): 2.0 to 7.1 min each on 16 vCPUs, summing to 44 min."]}}